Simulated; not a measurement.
{"formula": "HfFe4B4", "space_group": "P4_2/nmc", "property": "electric field gradients and quadrupole couplings", "method": {"name": "r²SCAN", "program": "dft", "known_error": "In our tests on 74 crystals, none a known magnet or with a U, 83 quadrupole couplings lay typically 10% from the measured ones, but small ones can be far off, and in four salts with nearly degenerate d orbitals Fe's Mössbauer splittings were mostly 1.6 to 3 times too large."}, "notes": ["The gradients are for atoms at rest. Vzz is the tensor's principal value of largest size. A coupling is the size of eQVzz/h, for the isotope's tabulated quadrupole moment Q (Stone, IAEA, INDC(NDS)-0833, 2021).", "Spin–orbit coupling is left out, which can move the gradients at and beside Hf. In our tests it moved some heavy elements' by next to nothing, and Bi's in Bi₂Se₃ by over half.", "The gradients are those of the magnetic state, whose order, uneven filling of the orbitals or slight distortion can give a site a gradient or an asymmetry that the structure's symmetry forbids. Where it makes a site's atoms differ, the largest is given. An NQR line leaves out the hyperfine field of that order, which would split it.", "The remaining notes are on the crystal's structure and ground state.", "r²SCAN puts the magnetic metals Cr, Fe and Co too low in energy beside many of their compounds, so one that has been made can seem unstable, most of all where that element is among its competing phases."], "caution": "Some of these results are doubtful; see the notes after them.", "values": {"sites": {"Hf": {"Vzz_1e21_V_per_m2": -13.1, "asymmetry": 0.05, "isotope": "177Hf", "quadrupole_coupling_size_MHz": 1065, "highest_NQR_line_MHz": 228}, "Fe": {"Vzz_1e21_V_per_m2": 3.23, "asymmetry": 0.45}, "B": {"Vzz_1e21_V_per_m2": -0.67, "asymmetry": 0.54, "Vzz_axis": "at 39° to its shortest bond (to B)", "isotope": "11B", "quadrupole_coupling_size_MHz": 0.66, "highest_NQR_line_MHz": 0.346}}}, "structure": {"origin_choice": 2, "cell": {"a": 4.948, "c": 6.785}, "sites": [["Hf", "2a", 0.75, 0.25, 0.75], ["Fe", "8g", 0.25, 0.5062, 0.6142], ["B", "8g", 0.25, 0.0738, 0.9075]], "relaxed_in": "r²SCAN", "starting_structure": "a guess, made by putting other elements into a known structure and scaling its cell"}, "ground_state": {"method": "r²SCAN", "program": "dft", "energy_above_hull_meV_per_atom": 230, "magnetic_order": "antiferromagnetic"}, "notes_on_the_results": {"notes": ["By Löwdin's projections, B's p orbital along the axis of Vzz holds 0.95 electrons, and the two across it 0.90 each on average. These counts move charge from anions to cations, so they compare only between sites with like neighbours, and to about 0.03 electron. In our tests an imbalance of under 0.2 electron followed the gradient poorly.", "At Hf and Fe, a coarser mesh of k-points may change the gradient by up to a quarter, or by 0.04 × 10²¹ V/m² where it is small.", "The remaining notes are on the crystal's structure and ground state.", "DFT often gives a metal weak moments that the real one lacks, so this one's may not be real."]}, "run_times": {"this_property": ["r²SCAN single point with electric field gradients, 2 runs (18 atoms, spin-polarised): 77 s (500 k-points) and 98 s (1,134 k-points) on 16 vCPUs (AMD EPYC).", "r²SCAN single point (18 atoms, 500 k-points, spin-polarised): 87 s on 16 vCPUs (AMD EPYC).", "Together these used 70 vCPU-minutes."]}}